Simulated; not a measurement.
{"formula": "BaCuCrF7", "space_group": "Cc", "property": "magnetic ordering temperature, exchange couplings and magnons", "method": {"name": "r²SCAN+U (U = 3 eV on Cu and 1 eV on Cr) fit to collinear orders' energies, with a classical Monte Carlo", "program": "The DFT code and UppASD 6.0.2", "known_error": "On oxides and fluorides with a U it was mostly too low, and came within a quarter of the measured ordering temperature for 7 of 9 in our first test but only 1 of 11 in a second, where it gave 0.1 to 2 times the measured one, and it was far too high for a ferromagnetic iodide."}, "notes": ["These values belong to the calculated collinear order, which may well not be the real one, and another order would have others.", "The couplings are from the energies of collinear orders, with the relaxed crystal held. 13 runs were made, in cells of up to 40 atoms. The k-meshes have 18 to 36 points.", "The Curie–Weiss temperature is much rougher than an ordering temperature, and can have the wrong sign where couplings compete.", "With a U the couplings and magnons may still be too strong. Classical spins order too low, which can hide that in the temperature.", "The remaining notes are on the crystal's structure and ground state.", "In our tests on five chlorides and bromides, the gap in r²SCAN with a U was up to 1.5 eV too narrow. We have tested no fluoride, whose gap may be several eV too narrow.", "r²SCAN+U can choose the wrong magnetic order, or give one to a crystal that really has none."], "caution": "The crystal's structure or ground state is in some doubt; see the notes after the results.", "values": {"curie_temperature_K": null}, "structure": {"cell": {"a": 10.674, "b": 9.988, "c": 5.554, "beta": 118.57}, "sites": [["Ba", "4a", 0, 0.1823, 0], ["Cu", "4a", 0.186, 0.404, 0.6221], ["Cr", "4a", 0.3129, 0.1123, 0.857], ["F", "4a", 0.0055, 0.3156, 0.5118], ["F", "4a", 0.1235, 0.4255, 0.2211], ["F", "4a", 0.129, 0.0477, 0.7395], ["F", "4a", 0.2609, 0.2715, 0.9769], ["F", "4a", 0.2618, 0.2013, 0.5223], ["F", "4a", 0.3689, 0.4597, 0.7221], ["F", "4a", 0.3692, 0.0433, 0.2237]], "relaxed_in": "r²SCAN+U (U = 3 eV on Cu and 1 eV on Cr)", "starting_structure": "a calculated one from the Open Quantum Materials Database"}, "ground_state": {"method": "r²SCAN+U", "program": "dft", "energy_above_hull_meV_per_atom": 10, "magnetic_order": "ferrimagnetic", "kind_of_order_is_decided_in_this_method": false}, "notes_on_the_results": {"notes": ["Without a U, this fit gave KCuF₃ five times its measured temperature, so with spins on Cu none of the figures below is given as a value.", "They are fitted to E = −Σ J e·e over pairs of unit vectors, so a positive J favours parallel spins. There are 7 couplings, out to 5.4 Å, which take in those of longer bonds. The fit misses the energies by 0.00 meV per spin, where those energies span 8.7 meV per spin. The spins are Cu 1.0 and Cr 3.0 μB, by the orders' net moments.", "The chief couplings in meV, each with the first atom's number of such neighbours and how their spins lie: Cu–Cr −4.14 (1 at 3.21 Å, opposed), −3.94 (1 at 3.53 Å, opposed), +0.01 (1 at 4.70 Å, opposed), +0.04 (1 at 5.18 Å, opposed), −0.01 (1 at 5.41 Å, opposed); Cu–Cu +0.22 (2 at 3.38 Å, parallel); Cr–Cr +0.37 (2 at 3.57 Å, parallel).", "All of one atom's couplings add up to: Cu +8.49, Cr +8.78 meV. In such a sum each counts as positive where it favours this order. In the model, parallel spins lie 8.0 meV per spin above this order, with the structure held.", "In the model this order is stable against every small turn, so no spiral, canting or other order lies lower.", "In a classical Monte Carlo (UppASD) it orders at 11 K, against 33 K in mean field. The Curie–Weiss temperature is −16 K for these classical spins. In a ferrimagnet the Curie–Weiss temperature describes only the susceptibility far above the transition, and says little about the transition itself.", "Magnons, by UppASD's linear spin-wave theory without anisotropy: their band is 18 meV wide, and the stiffness D of ħω = Dq² is 13 meV Å², the geometric mean of three principal values that run from 4.3 to 44. That is an exchange stiffness A of 0.08 pJ/m.", "With the same couplings, quantum spins that all had one S would have mean-field and Curie–Weiss temperatures (S + 1)/S times as large as these classical ones. But the model's moments differ in size, and if the real spins do too, no such factor holds.", "The remaining notes are on the crystal's structure and ground state.", "The crystal lies 10 meV per atom above another structure of this formula, one built by analogy with a form of BaCuFeF₇, in space group C2.", "The magnetic order is undecided, since the lowest states are too close to rank with confidence.", "The gap depends on the order: in r²SCAN+U and on the same k-points, another state, with opposed spins and no net moment, has a gap that is 0.10 eV wider."]}, "run_times": {"this_property": ["r²SCAN+U single point, 2 runs (20 atoms, 36 k-points, spin-polarised): 39 to 44 s each on 4 vCPUs (AMD EPYC).", "r²SCAN+U single point, 11 runs (spin-polarised): from 15 s (20 atoms, 36 k-points) to 34 s (40 atoms, 20 k-points) on 16 vCPUs (AMD EPYC), summing to 3.8 min.", "UppASD, classical Heisenberg Monte Carlo temperature scan with the model's ground state and spin waves (4 spins and 14 couplings per cell, supercells of some thousands of spins): 19 s on 16 vCPUs (AMD EPYC).", "Together these used 72 vCPU-minutes."]}}